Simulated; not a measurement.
{"formula": "V2C", "space_group": "Pbcn", "property": "sound speeds, the Debye temperature, and rough estimates of the thermal conductivity", "method": {"name": "Christoffel's equation for sound, starting from the crystal as relaxed in rev-vdW-DF2", "program": "VASP 6.6.1", "run_in": "rev-vdW-DF2", "by_quantity": ["Debye temperature, longitudinal speed of sound, transverse speed of sound: rev-vdW-DF2, from the elastic constants"], "in_general": "The elastic constants, from strained cells in the ground state's own method, give the speeds and the Debye temperature. Cahill's model gives the conductivity of a glass, and Slack's formula a rough one for the crystal, with no scattering calculated and the anharmonicity guessed from Poisson's ratio. In our test on 51 measured crystals, with r²SCAN's elastic constants, Slack's was typically off by a factor of 2.6, either way. The ground state's own program gives the stresses. Our own scripts fit the elastic constants to them, and apply the published formulas."}, "values": {"longitudinal_sound_speed_of_a_polycrystal_in_km/s": 8.41, "shear_sound_speed_of_a_polycrystal_in_km/s": 4.56, "Debye_mean_of_the_sound_speeds_in_km/s": 5.08, "highest_sound_speed_in_any_direction_in_km/s": 8.62, "lowest_sound_speed_in_any_direction_in_km/s": 4.15, "acoustic_impedance_of_a_polycrystal_in_MRayl": 49.1, "Debye_temperature_from_the_elastic_constants_in_K": 684, "least_lattice_thermal_conductivity_at_300_K_by_Cahill's_model_in_W/(m_K)": 1.46, "lattice_thermal_conductivity_at_300_K_by_Slack's_formula_in_W/(m_K)": null}, "structure": {"cell": {"a": 4.52, "b": 5.719, "c": 5.009}, "sites": [["V", "8d", 0.244, 0.1176, 0.0762], ["C", "4c", 0, 0.3736, 0.25]], "relaxed_in": "rev-vdW-DF2", "starting_structure": "a measured one from the Crystallography Open Database"}, "notes_on_the_results": {"notes": ["Sound, from the elastic constants by VASP's rev-vdW-DF2: in a polycrystal 8.41 km/s lengthwise and 4.56 in shear, from a bulk modulus of 251 GPa, a shear modulus of 121 GPa and a density of 5.84 g/cm³. Its acoustic impedance is 49.1 MRayl.", "The three waves' speeds in km/s are 8.41, 4.84 and 4.68 along a; 8.14, 4.84 and 4.43 along b; 8.52, 4.68 and 4.43 along c. Over all directions they range from 4.15 to 8.62.", "Debye temperature: 684 K, from a mean speed of 5.08 km/s, which is over the single crystal's directions and weights the slowest waves most.", "Cahill's model gives 1.46 W/(m K) at 300 K for the conductivity that its lattice would have as a glass, which is roughly the least that it could have.", "In rev-vdW-DF2 it is a metal, whose electrons carry and scatter heat, so Slack's estimate is left out."]}, "run_times": {"this_calculation": ["The learned potential PET-OMat, finite-difference Hessian to precondition DFT's relaxation, 6 runs (12 atoms): 12 to 34 s each on 4 vCPUs, summing to 1.9 min.", "VASP, rev-vdW-DF2 relaxation in a fixed cell for the elastic constants, 6 runs (12 atoms, 1,560 k-points): from 32 min (4 steps) to 48 min (5 steps) on 16 vCPUs, summing to 4.0 h.", "Together these used 64 vCPU-hours."]}}